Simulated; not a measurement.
{"formula": "BiOI", "space_group": "P4/nmm", "property": "the gap and the moments in a hybrid functional", "method": {"name": "a hybrid functional, starting from the crystal as relaxed in r²SCAN+rVV10", "program": "dft", "settings": {"hybrid": "r2SCANh"}, "run_in": "r²SCANh", "as_run": ["The DFT code calculated the crystal as relaxed in r²SCAN+rVV10, with no atom moved, in r²SCANh, which has 10% exact exchange at every range, with the rest of exchange and correlation from r²SCAN."], "in_general": "Bands and any moments are made self-consistent in the hybrid from the ground state's magnetic order, with atoms held and without spin–orbit coupling. The less a crystal screens, the more exact exchange it needs. In our tests against 125 nonmagnetic solids' measured gaps, HSE06 was mostly nearer where PBE0 gave under 5 eV, which averaged 0.5 too wide. PBE0 was nearer above. Beyond 6.5 eV both fell short. The DFT code gives the levels and the moments, and our own scripts find the band edges among them.", "caveats": ["Spin–orbit coupling, which is left out, may narrow this gap. In our tests on 266 insulators with bismuth, pooled over methods from PBE and r²SCAN to hybrids and G₀W₀, it took 0.45 eV off the gap in the median, and up to 1.7."]}, "notes": ["The DFT code calculated the crystal as relaxed in r²SCAN+rVV10, with no atom moved, in r²SCANh, which has 10% exact exchange at every range, with the rest of exchange and correlation from r²SCAN."], "values": {"band_gap_by_r²SCANh_in_eV": 2.44}, "structure": {"origin_choice": 2, "cell": {"a": 3.99, "c": 9.239}, "sites": [["Bi", "2c", 0.25, 0.25, 0.1319], ["O", "2a", 0.75, 0.25, 0], ["I", "2c", 0.25, 0.25, 0.6689]], "relaxed_in": "r²SCAN+rVV10", "starting_structure": "a measured one from the Crystallography Open Database"}, "notes_on_the_results": {"notes": ["Band gap (r²SCANh): 2.44 eV, indirect, from a point near k = (0.42, 0, 0.5) to Z. The least direct gap is 2.73 eV, at Z. Spin–orbit coupling, which is left out, may narrow this gap. In our tests on 266 insulators with bismuth, pooled over methods from PBE and r²SCAN to hybrids and G₀W₀, it took 0.45 eV off the gap in the median, and up to 1.7. r²SCAN+rVV10's own gap is 1.90 eV, and its least direct gap is 2.18 eV. Here k is in the reciprocal axes of the conventional cell."]}, "run_times": {"this_calculation": ["r²SCANh single point with band energies (6 atoms, 64 k-points, bands at 2 k-points): 9 s on 16 vCPUs (AMD EPYC)."]}}